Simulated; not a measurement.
{"formula": "FrNi2Se3", "space_group": "R-3m", "property": "relaxed structure and formation energy", "method": {"name": "r²SCAN+rVV10", "program": "dft", "known_error": "On compounds with a large volume per atom in our tests, it missed measured formation enthalpies by 0.06 eV per atom and volumes by 1.7% on average."}, "notes": ["DFT took every step of the relaxation. No distortion of lower symmetry was looked for, except any that an order of spins or orbitals brings, so the crystal may be unstable against one.", "The values with spin–orbit coupling rest on a further run, with no atom moved. All the others leave it out.", "The hull is built from a list of measured and predicted phases of these elements, in the same method. Most of those were relaxed by a learned potential and then loosely by DFT, which in a few left the potential's cell as it was.", "A label such as Ni1 counts that element's sites, in the structure's order.", "Rough estimates, from structures that learned potentials relaxed, put some other structures of this formula higher, and DFT didn't calculate them.", "Nearly all the compounds of Fr from which the hull is built are copies of like elements' compounds, so a missing competing phase is likelier than usual.", "Francium has no stable isotope, so this crystal is radioactive."], "caution": "Some of these results are doubtful; see the notes after them.", "values": {"formation_energy_eV_per_atom": -0.646, "energy_above_hull_meV_per_atom": 2, "band_gap_eV": 0.5, "gap_is_direct": true, "least_direct_gap_eV": 0.5, "density_g_per_cm3": 6.26, "volume_Å3_per_atom": 25.53, "magnetic_order": "none", "formation_energy_with_spin_orbit_eV_per_atom": -0.647, "band_gap_with_spin_orbit_eV": 0.44, "least_direct_gap_with_spin_orbit_eV": 0.44, "dimensions_of_bonding": 3, "is_polar": false, "nearest_neighbours_Å": {"Ni–Se": 2.31, "Fr–Ni": 3.54}, "neighbours": {"Fr": "3 Ni at 3.54 Å, 9 Se (3 at 3.77 and 6 at 3.90 Å) and 3 Fr at 4.28 Å [3 more Se at 4.54 Å]", "Ni1": "6 Se at 2.39 Å [NiSe₆ octahedron, angles 82 to 98°]", "Ni2": "4 Se at 2.31 Å, 6 Ni at 3.49 Å and 2 Fr at 3.54 Å", "Se": "3 Ni (2 at 2.31 and 1 at 2.39 Å) and 3 Fr (1 at 3.77 and 2 at 3.90 Å)"}, "lowest_mixture_of_other_formulas": [{"formula": "Fr2Ni3Se4", "space_group": "Fmmm", "share_of_atoms": 0.75, "formation_energy_eV_per_atom": -0.749, "structure_is_by_analogy": true}, {"formula": "NiSe2", "space_group": "Pa-3", "share_of_atoms": 0.25, "formation_energy_eV_per_atom": -0.346, "structure_is_from": "the Materials Project"}], "energy_above_that_mixture_meV_per_atom": 2}, "structure": {"cell": {"a": 6.987, "c": 21.741}, "sites": [["Fr", "6c", 0, 0, 0.1993], ["Ni", "3a", 0, 0, 0], ["Ni", "9e", 0.5, 0, 0], ["Se", "18h", 0.1615, 0.8385, 0.6121]], "relaxed_in": "r²SCAN+rVV10", "before_relaxation": {"source": "a guess, made by putting other elements into another crystal's structure, with its cell estimated from like compounds, by learned potentials and a fit to DFT's volumes", "space_group": "R-3m", "cell": {"a": 7.074, "c": 21.401}, "sites": [["Fr", "6c", 0, 0, 0.1991], ["Ni", "3a", 0, 0, 0], ["Ni", "9e", 0.5, 0, 0], ["Se", "18h", 0.161, 0.839, 0.6108]]}}, "notes_on_the_results": {"notes": ["With a gap as narrow as this crystal's, r²SCAN+rVV10 can put the wrong valley lowest, as it does in Ge.", "Through its 6 Se, Ni1 shares edges with 6 Ni. Through its 4 Se, Ni2 shares edges with 2 Ni, and corners with 4 Ni (Ni–Se–Ni 98°). That count leaves out Fr.", "The formation energy is relative to bcc Fr (a calculated form, as the solid has never been made), ferromagnetic fcc Ni and trigonal Se.", "The relaxed crystal is itself among the listed phases, one built by analogy with a form of CsPt₂Se₃.", "No lower state came from starting with parallel spins.", "The band gap is direct, at the zone-boundary point k = (0, 0.5, 1). The valence bands are as high at a point near k = (0.17, 0.42, 1), to within 0.01 eV. Here k is in the reciprocal axes of the conventional cell.", "At its size, the gap in r²SCAN+rVV10 is typically 20 to 40% too narrow, by our tests, and can be under half the real one."]}, "run_times": {"relaxation_and_ground_state": ["r²SCAN+rVV10 single point, 6 runs (12 atoms): from 34 s (50 k-points, light settings) to 2.2 min (50 k-points, spin-polarised, light settings) on 4 vCPUs (Intel Xeon), summing to 8.4 min.", "r²SCAN+rVV10 relaxation (12 atoms, 4×4×4 k-mesh, 6 steps): 77 s on 16 vCPUs (Intel Xeon).", "r²SCAN+rVV10 single point with band energies, 2 runs (12 atoms, 108 k-points): 27 s (bands at 61 k-points) and 33 s (bands at 25 k-points) on 16 vCPUs (Intel Xeon).", "r²SCAN+rVV10+SOC single point with band energies (12 atoms, 50 k-points, bands at 11 k-points): 2.0 min on 16 vCPUs (Intel Xeon).", "Together these used 1.7 vCPU-hours."]}}